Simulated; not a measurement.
{"formula": "Rb3EuV2O8", "space_group": "P-3m1", "property": "magnetic ordering temperature, exchange couplings and magnons", "method": {"name": "r²SCAN+U (U = 5.4 eV on Eu) linear response, with a classical Monte Carlo", "program": "The DFT code and UppASD 6.0.2", "known_error": "Our tests had too few crystals with such spins to give its error."}, "notes": ["These values belong to the calculated collinear order, which may well not be the real one, and another order would have others.", "The spins are turned slightly, with all the electrons free to relax, and the energy is mapped on E = −Σ J e·e over pairs of unit vectors, so a positive J favours parallel spins.", "The response is on a k-mesh of 100 points, with 152 empty bands and a smearing of 0.05 eV.", "The remaining notes are on the crystal's structure and ground state.", "r²SCAN puts Eu's filled 4f levels too high, which narrows the gap of a compound of divalent Eu or closes it, and its volume can be 5% too small. It also binds trivalent Eu too weakly, by about 0.6 eV for each Eu atom beyond its usual error, in our test against measurement.", "Beside the open 4f shell of trivalent Ce, Eu or Yb, the gap in r²SCAN usually opens at the 4f levels, and was 4 to 8 times too narrow in our tests on five oxides.", "r²SCAN can choose the wrong magnetic order, or give one to a crystal that really has none."], "caution": "Some of these results are doubtful; see the notes after them.", "structure": {"cell": {"a": 6.066, "c": 7.85}, "sites": [["Rb", "1a", 0, 0, 0], ["Rb", "2d", "1/3", "2/3", 0.3043], ["Eu", "1b", 0, 0, 0.5], ["V", "2d", "1/3", "2/3", 0.7479], ["O", "2d", "1/3", "2/3", 0.9579], ["O", "6i", 0.1779, 0.8221, 0.6726]], "relaxed_in": "r²SCAN", "starting_structure": "a calculated one, made by putting other elements into a structure from the Materials Project or the Crystallography Open Database and relaxing it with the learned potential PET-OMat"}, "values": {"curie_temperature_K": null}, "ground_state": {"method": "r²SCAN", "program": "dft", "energy_above_hull_meV_per_atom": 0, "magnetic_order": "ferromagnetic", "kind_of_order_is_decided_in_this_method": false}, "notes_on_the_results": {"notes": ["In this calculation it is an insulator. Its spins are Eu 6.00 μB, with what they induce around them.", "No coupling reaches 0.01 meV, so its spins are as good as free, and there are no values.", "In our tests this response put near neighbours' couplings up to about 4 meV too far in favour of the order that it started from. With couplings as weak as these, that can decide whether the order is stable, and raise its temperature and its magnons' energies and speeds.", "The remaining notes are on the crystal's structure and ground state.", "Its Eu has a moment of about 6 μB, which marks it as trivalent, or nearly so. The real trivalent ion has no moment in its ground state, since its orbital moment, which is left out here, cancels its spin. r²SCAN also puts its one empty majority-spin 4f level at or just above the Fermi level, which closes any real gap or makes it far too narrow.", "The magnetic order is undecided, since the lowest states are too close to rank with confidence."]}, "run_times": {"this_property": ["r²SCAN+U single point (14 atoms, 72 k-points, spin-polarised, light settings): 15 s on 4 vCPUs (Intel Xeon).", "r²SCAN+U single point with exchange couplings (14 atoms, 100 k-points, spin-polarised): 2.5 min on 16 vCPUs (Intel Xeon).", "Together these used 41 vCPU-minutes."]}}